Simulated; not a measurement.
{"title": "Selective deposition: HfCl₄ [hafnium tetrachloride] on a layer of the inhibitor SiPh(OMe)₃ [trimethoxy(phenyl)silane] on amorphous HfO₂ with 6.7 OH per nm²", "layer": {"each_molecule_binds_by": "SiPh(OMe)₃ + H* → SiC₈H₁₁O₂* + CH₄O", "molecules_in_the_full_cell": 3, "molecules_per_nm2": 2.5, "note": "The layer is taken as given here, whether or not it would form and last at a process's temperature."}, "notation": "A star marks what is bound to the surface, and an inhibitor's group is written as its formula in square brackets.", "series": [{"series": "Selective deposition: HfCl₄ [hafnium tetrachloride] on a layer of SiPh(OMe)₃ [trimethoxy(phenyl)silane] on each surface", "what_changes": "the surface"}, {"series": "Selective deposition: each precursor on a layer of SiPh(OMe)₃ [trimethoxy(phenyl)silane] on amorphous HfO₂ with 6.7 OH per nm²", "what_changes": "the precursor"}, {"series": "Selective deposition: HfCl₄ [hafnium tetrachloride] on a layer of each inhibitor on amorphous HfO₂ with 6.7 OH per nm²", "what_changes": "the inhibitor"}], "method": {"slab": "The slab was cut from a glass that the learned potential PET-MAD-S 1.6 quenched from the melt, and that r²SCAN+rVV10 relaxed to zero stress. Its lower part is held, and carries three split water molecules. That potential placed the water, and annealed the slab, and r²SCAN+rVV10 then chose among several forms. Learned potentials proposed the layer's packing. For this record DFT relaxed all but the 49 held atoms of the slab's 168 (Hf₂₈Si₃C₂₄H₄₄O₆₉), in a periodic cell of 11.05 by 10.82 Å at 92° (1.19 nm²) that is 32.5 Å high. Those atoms and that height are the full layer's.", "dft": "Plane-wave PAW DFT, with a cutoff of 540 eV (around which the plane waves fade out), the Γ point alone, Gaussian smearing of 0.01 eV and a dipole correction. Each gas is one molecule in a box, at the same cutoff. Structures were converged on r²SCAN+rVV10's own forces, to 0.05 eV/Å, or at worst 0.1, unless a doubt says otherwise, by our optimiser, in which a learned potential only chooses the next point. Each energy is then a single point with a search for lower electronic states, magnetic ones included. The values in HSE06-D3(BJ), optB88-vdW, rev-vdW-DF2 and ωB97M-V are such single points on r²SCAN+rVV10's structures, and not those methods' own minima or saddles.", "search": "The structures were proposed by the potential PET-MAD (PET-MAD-S 1.6, learned from r²SCAN without spin), with D3(BJ) added. For binding, the whole precursor was dropped on the layer from up to 32 starts, and the lowest were briefly annealed with the layer. A reaction's own start counts as bound too, unless the potential's way in to it has a hump that would hinder it. A lower start behind such a hump is noted, or listed as a reaction if it binds by over 1.8 eV. Each search's energies count from the lowest, in DFT, of a few forms of the layer alone, among them any lower one that it had itself made. These reactions were searched, unless a note says otherwise: the sort that is fastest on the clean face and up to two others, at the roomiest places that the layer leaves, and the likeliest of a few sorts of attack on the inhibitor. For each, the precursor was lowered into the layer from up to 32 starts, held with its bonds half made, and annealed. The lowest structures were climbed to saddles, or scanned along those bonds. Where the top was low, the precursor was also drawn back out by stages, to look for a higher point on its way in. DFT then converged the best path's top and its products, but didn't follow the path between them. A saddle has a negative curvature in DFT along the reacting bonds, and may have soft unstable motions besides. Where none was reached, the top is a structure that springs held, without the springs' energy, which can lie above or below the true saddle. Where the way in has a top too, the values are for the one whose free energy at 500 K is estimated to be higher, and each rate takes whichever is higher by its own method and temperature. A second learned potential also annealed some of the best structures, and its structure is used where DFT found that clearly lower. A lower pose or path, or another reaction altogether, may exist.", "states": "All of these are r²SCAN+rVV10's, unless a key names another method. An atom's number is its place in the cell, and a bonded neighbour is any atom within about 1.3 times the sum of the covalent radii, which at a saddle can be a mere contact. Energies count from the surface before the step, with any arriving gas far away. A slab's gap and edges are those of the whole thin slab at its k-points, surface states and underside included, so they aren't the material's own. The dipole is the whole cell's, and is positive where its positive end is on top. The room above a site is the mean distance to the inhibitors' nearest heavy atom from points 1.5, 3 and 4.5 Å above it, each counted up to 6 Å. Positions are those of the precursor and the atoms that hold it, with the vacuum along +z.", "rates": "Rates are by transition-state theory, from each named method's energies on r²SCAN+rVV10's structures, with a value for each temperature. The spread is the range of the methods' logarithms. rev-vdW-DF2 and optB88-vdW are close kin, so their agreement shows little. Gases are ideal, with their translation, rigid rotation, symmetry number and spin. Calculated vibrations are r²SCAN+rVV10's harmonic ones, of the whole molecule and of the surface's light atoms that it engages. A small imaginary one counts as real, and any under 50 cm⁻¹ is raised to that. Vibrations from the clean face are r²SCAN+rVV10's harmonic ones for the same sort of state without the inhibitor, so they leave out any entropy that crowding takes. Estimated vibrations come from a rule of ours, which turns a gas's rigid motions into soft vibrations and is fitted to calculated ones, so their prefactors are only typical ones. On 919 calculated states, most of them outside that fit, it misses the free energy's thermal part by 12% on average (about 13-fold in a rate at 280 °C), and by far more with bulky ligands, so it's shifted to match a like calculated state where there is one. Every site is taken to cover 0.2 nm², to match the calculated one, to ignore its neighbours and to trap each molecule that strikes it while it's empty. Desorption follows from that by detailed balance. “At once” marks a constant over kT/h, about 10¹³ s⁻¹, where this theory fails and no spread is given. A reaction's rate is how fast an unreacted site is converted for good, if that were its only reaction. A product can fall back until its by-product leaves, or until a further step uses it up, which is assumed to take a second. Only the time that a site spends unreacted is counted, so a rate can exceed that step's. The rate includes the wait for a molecule, so it can't exceed the collisions, and methods that all reach that limit may still differ on the barrier. Tunnelling, other conformers and a weakly bound molecule's free gliding are left out, so the spread isn't the whole error. These are single steps on an ideal face, and not rates of growth."}, "known_errors": ["This method's transition states missed our check against measurements: r²SCAN+rVV10 put 18 of 19, mostly of small molecules on silicon and metals, lower against the gas than experiments do, and was off by 0.38 eV on average (76% of their mean size, or 3.7 decades in a rate at 250 °C), and rev-vdW-DF2 by 0.30 eV (59%). A second check judged r²SCAN+rVV10's mean errors by pass marks that we fixed beforehand. Its measurements are mostly of small molecules, and its desorptions mostly of weakly bound ones, near 200 K. The 55 free-energy barriers to desorption from metals were 22% off, mostly too high, which passes, but is no better than guessing one value for all (rev-vdW-DF2 was 30% off, mostly too low, and misses). Without Au and Ag r²SCAN+rVV10's error is 32%, which would miss. The 31 on bare oxides and graphite were 18% off, which passes (rev-vdW-DF2 was 29% off, and misses). The 20 prefactors of desorption were 1.5 decades off, mostly too high, which only just passes, but is no better than guessing one value for all. The 16 free-energy barriers to a first reaction on metals were 26% off, mostly too low, which misses (rev-vdW-DF2 was 26% off, mostly too low, and misses). The 14 free-energy barriers to a layer's decomposition on metals were 51% off, mostly too high, which misses, and is no better than guessing one value for all (rev-vdW-DF2 was 50% off, and misses). The worst was four times too high, in a perfect layer that left its fragments no free site, and 3 more layers gave no value. The 10 chances that a precursor reacts at a collision were 4.2 decades off, too high in 8, which misses, and is no better than guessing one value for all (rev-vdW-DF2 was 4.0 decades off, too high in 8, and misses). About half of those references are our estimates from the dose that saturates a face, whereas the calculation is for its best site. The 12 chances that H₂ or CH₄ reacts at a collision with a metal were 1.6 decades off, too high in 12, which passes (rev-vdW-DF2 was 1.0 decades off, too high in 10, and passes). The 43 full layers' densities were 27% off, which misses. On metals the outcome was right for 42 of 43 molecules that react on heating, and 18 of 27 that leave whole, which misses. Another 5 of its slowest cases hadn't ended. No rate was checked for a precursor of Mo, Ru or Hf, on a native oxide, or for any precursor on a layer.", "The layer is one packing in a small periodic cell, on an ideal slab, and a missing molecule repeats in every cell. A real layer has a range of gaps, and boundaries and dirt, and can spread aside to make room. A co-reactant can also change it, as by hydrolysing a silane's remaining ligands. So these numbers don't say whether a real film grows. No barrier in a layer has been checked against a measurement.", "Forty cases on layers were searched again, from another seed and with twice the effort. In r²SCAN+rVV10, 76 bound states moved by 0.06 eV on average (5% of the binding), and three were lower by 0.2 to 0.9 eV. 126 reactions' tops moved by 0.15 eV (13% of their mean distance from the gas's level): 12 were lower by 0.2 to 1.3 eV, and 14 higher by 0.2 to 1.0. So the fastest rate at 250 °C moved over a hundredfold on 17 of 75 faces. Both searches share their potentials and their rules for sites, and can miss the same path.", "Outside the rates, energies are electronic ones, extrapolated to no smearing, with no zero-point, thermal or entropy terms and no spin–orbit coupling. They hold for this slab and coverage, and the slab's size wasn't varied for this case.", "These are calculated steps on ideal slabs, and no forecast of whether or where a film grows, even where the methods agree. A rule that we built on such steps called 22 of 50 published cases of selective deposition rightly (44%), where always saying “no selectivity” gets 25."], "doubts": ["This is one patch of 1.2 nm² of one glass, whose sites differ from each other and from other patches'."], "on_the_full_layer": {"the_layer_alone": {"room_above_the_roomiest_site_Å": 2.9, "gap_eV": {"r²SCAN+rVV10": 3.8, "HSE06-D3(BJ)": 4.85}, "band_edges_from_the_vacuum_eV": {"r²SCAN+rVV10": {"highest_filled": -5.03, "lowest_empty": -1.24}, "HSE06-D3(BJ)": {"highest_filled": -5.71, "lowest_empty": -0.86}}, "dipole_e_Å": 0.86}, "binding": {"value": {"quantity": "adsorption energy of the whole precursor, which is negative where it binds", "eV": {"r²SCAN+rVV10": -0.99, "HSE06-D3(BJ)": -1.05, "optB88-vdW": -0.97, "rev-vdW-DF2": -0.73, "ωB97M-V": -1.17}, "agreement": "The slab's 5 methods with dispersion agree on the sign, and span 0.44 eV, or 44% of r²SCAN+rVV10's value."}, "held_by": "bonding of its Hf to an inhibitor's O", "shortest_distances_Å": {"its Hf to an inhibitor's O": 2.3}, "height_of_its_Hf_above_the_undisturbed_layer's_highest_heavy_atom_Å": -0.4, "bader_charge_of_the_bound_molecule_e": -0.08}, "reactions": [{"sort": "exchange of its Cl with the face's O–H", "equation": "O–H* + HfCl₄ → O–HfCl₃* + HCl"}, {"sort": "scission of its Hf–Cl bond", "equation": "HfCl₄ → HfCl₃* + Cl*"}, {"sort": "an attack across the Si–O bond that anchors the inhibitor", "equation": "O–[C₈H₁₁O₂Si]* + HfCl₄ → O–HfCl₃* + [C₈H₁₁O₂Si]Cl*", "outcome": "Its products didn't keep their bonds as DFT relaxed them."}], "rates": {"celsius": [150, 250, 350], "gas_pressure_Pa": 10, "log10_collisions_with_a_site_per_second": [4.2, 4.1, 4.1], "the_whole_molecule": {"vibrations": "estimated", "entropy_of_adsorption_J_per_mol_K_at_250_C_and_1_bar": -208, "desorption": {"log10_prefactor_per_second_at_250_C": 18.7, "arrhenius_activation_energy_eV_at_250_C": {"r²SCAN+rVV10": 0.96, "rev-vdW-DF2": 0.7, "optB88-vdW": 0.94, "HSE06-D3(BJ)": 1.02, "ωB97M-V": 1.13}, "log10_rate_constant_per_second": {"r²SCAN+rVV10": [7.3, 9.5, 11.0], "rev-vdW-DF2": [10.4, 12.0, 13.1], "optB88-vdW": [7.5, 9.7, 11.1], "HSE06-D3(BJ)": [6.6, 8.9, 10.5], "ωB97M-V": [5.2, 7.8, 9.5], "spread": [5.2, 4.2, 3.6]}}, "log10_share_of_sites_taken_if_it_did_not_react": {"r²SCAN+rVV10": [-3.2, -5.4, -6.9], "rev-vdW-DF2": [-6.3, -7.9, -9.0], "optB88-vdW": [-3.4, -5.6, -7.1], "HSE06-D3(BJ)": [-2.4, -4.8, -6.4], "ωB97M-V": [-1.1, -3.7, -5.5], "spread": [5.2, 4.2, 3.5]}}, "reactions": [{"equation": "O–H* + HfCl₄ → O–HfCl₃* + HCl"}, {"equation": "HfCl₄ → HfCl₃* + Cl*"}]}}, "on_the_layer_with_one_molecule_missing": {"the_layer_alone": {"room_above_the_roomiest_site_Å": 4.1, "gap_eV": {"r²SCAN+rVV10": 3.87, "HSE06-D3(BJ)": 4.92}, "band_edges_from_the_vacuum_eV": {"r²SCAN+rVV10": {"highest_filled": -5.25, "lowest_empty": -1.38}, "HSE06-D3(BJ)": {"highest_filled": -5.93, "lowest_empty": -1.01}}, "dipole_e_Å": 0.73}, "binding": {"doubts": ["Some of these results are doubtful; see the notes after them."], "value": {"quantity": "adsorption energy of the whole precursor, which is negative where it binds", "eV": {"r²SCAN+rVV10": -2.51, "HSE06-D3(BJ)": -2.6, "optB88-vdW": -2.47, "rev-vdW-DF2": -2.1, "ωB97M-V": -2.8}, "agreement": "The slab's 5 methods with dispersion agree on the sign, and span 0.70 eV, or 28% of r²SCAN+rVV10's value."}, "held_by": "bonding of its Hf to the face's O, bonding of its Cl to the face's Hf and hydrogen bonding of its Cl to the face's H", "shortest_distances_Å": {"its Cl to the face's Hf": 2.59, "its Hf to the face's O": 2.06}, "height_of_its_Hf_above_the_undisturbed_layer's_highest_heavy_atom_Å": -4.3, "bader_charge_of_the_bound_molecule_e": -0.16, "changes_among_the_surface's_own_bonds": "Hf74–O144 and O99–H103 formed, and Hf55–O96 and O77–H103 parted", "notes_on_the_results": {"doubts": ["A proton of the surface has already moved in the bound state, from which no path was searched, so a barrier from it is an upper limit, and a rate that waits on it a lower one.", "The search met a form of the layer that lies 0.17 eV below the one that it was given, and its energies count from that."]}}, "reactions": [{"sort": "exchange of its Cl with the face's O–H", "equation": "O–H* + HfCl₄ → O–HfCl₃* + HCl", "outcome": "DFT converged a saddle, which in the learned potential leads from the whole precursor to the products. On the way in between the inhibitors, the potential found no hump that lay above both its own top of the reaction and a level 1.1 eV under the gas.", "values": [{"quantity": "energy of the saddle, from the layer and the gas apart", "eV": {"r²SCAN+rVV10": -0.79, "HSE06-D3(BJ)": -0.84, "optB88-vdW": -0.73, "rev-vdW-DF2": -0.48, "ωB97M-V": -0.92}, "agreement": "The slab's 5 methods with dispersion agree on the sign, and span 0.44 eV, or 56% of r²SCAN+rVV10's value."}, {"quantity": "barrier, from the bound precursor to the saddle", "eV": {"r²SCAN+rVV10": 1.72, "HSE06-D3(BJ)": 1.77, "optB88-vdW": 1.74, "rev-vdW-DF2": 1.63, "ωB97M-V": 1.88}, "agreement": "The slab's 5 methods with dispersion span 0.25 eV, or 15% of r²SCAN+rVV10's value."}, {"quantity": "that top less the same reaction's on the clean face, each from its own reactants apart, in its own cell and at its own best site, which needn't be the same one", "eV": {"r²SCAN+rVV10": 0.85, "HSE06-D3(BJ)": 0.93, "optB88-vdW": 0.76, "rev-vdW-DF2": 0.84, "ωB97M-V": 0.68}, "agreement": "The slab's 5 methods with dispersion agree on the sign, and span 0.25 eV, or 29% of r²SCAN+rVV10's value."}, {"quantity": "reaction energy with all the products on the surface, from the layer and the gas apart", "eV": {"r²SCAN+rVV10": -1.85, "HSE06-D3(BJ)": -1.93, "optB88-vdW": -1.74, "rev-vdW-DF2": -1.45, "ωB97M-V": -1.99}, "agreement": "The slab's 5 methods with dispersion agree on the sign, and span 0.54 eV, or 29% of r²SCAN+rVV10's value."}, {"quantity": "reaction energy with its last product in the gas, from the layer and the gas apart", "eV": {"r²SCAN+rVV10": -1.37, "HSE06-D3(BJ)": -1.49, "optB88-vdW": -1.26, "rev-vdW-DF2": -1.05, "ωB97M-V": -1.59}, "agreement": "The slab's 5 methods with dispersion agree on the sign, and span 0.54 eV, or 39% of r²SCAN+rVV10's value."}], "states": [{"state": "the reaction's top", "energy_eV": -0.79, "lengths_Å": {"H97–Cl150": 1.42, "Hf148–O78": 2.18, "O96–H97": 1.45, "Hf148–Cl150": 3.58}, "height_of_its_Hf_above_the_undisturbed_layer's_highest_heavy_atom_Å": -4.2, "other_changes_among_the_surface's_own_bonds": "Hf74–O144 formed", "bonded_neighbours_Å": {"O78": "Hf62 2.08, Hf148 2.18, Hf79 2.36, Hf84 2.36", "O96": "Hf148 2.07, Hf55 2.19, Hf79 2.26", "H97": "Cl150 1.42", "Hf148": "O96 2.07, O78 2.18, O94 2.24, Cl152 2.36, Cl149 2.41, Cl151 2.41", "Cl150": "H97 1.42, Hf79 2.99"}, "bader_charges_e": {"O78": -1.4, "O96": -1.33, "H97": 0.45, "Hf148": 2.58, "Cl150": -0.53}, "gap_eV": {"r²SCAN+rVV10": 4.19, "HSE06-D3(BJ)": 5.27}, "dipole_e_Å": 0.2}, {"state": "the products on the surface", "energy_eV": -1.85, "lengths_Å": {"H97–Cl150": 1.33, "Hf148–O78": 2.14, "O96–H97": 4.41, "Hf148–Cl150": 5.4}, "height_of_its_Hf_above_the_undisturbed_layer's_highest_heavy_atom_Å": -4.3, "other_changes_among_the_surface's_own_bonds": "Hf74–O144 formed", "bonded_neighbours_Å": {"O78": "Hf62 2.08, Hf148 2.14, Hf84 2.33, Hf79 2.34", "O96": "Hf148 2.00, Hf55 2.11, Hf79 2.12", "H97": "Cl150 1.33", "Hf148": "O96 2.00, O78 2.14, O94 2.22, Cl151 2.40, Cl152 2.42, Cl149 2.42", "Cl150": "H97 1.33, Hf73 2.85"}, "bader_charges_e": {"O78": -1.4, "O96": -1.33, "H97": 0.38, "Hf148": 2.6, "Cl150": -0.42}, "gap_eV": {"r²SCAN+rVV10": 4.14, "HSE06-D3(BJ)": 5.23}, "dipole_e_Å": 0.28}, {"state": "the surface without what leaves", "energy_eV": -1.37, "lengths_Å": {"Hf148–O78": 2.13}, "height_of_its_Hf_above_the_undisturbed_layer's_highest_heavy_atom_Å": -4.4, "other_changes_among_the_surface's_own_bonds": "Hf74–O144 formed", "bonded_neighbours_Å": {"O78": "Hf62 2.07, Hf148 2.13, Hf84 2.28, Hf79 2.33", "O96": "Hf148 2.00, Hf55 2.10, Hf79 2.11", "Hf148": "O96 2.00, O78 2.13, O94 2.30, Cl152 2.40, Cl151 2.40, Cl149 2.43"}, "bader_charges_e": {"O78": -1.39, "O96": -1.32, "Hf148": 2.59}, "gap_eV": {"r²SCAN+rVV10": 4.31, "HSE06-D3(BJ)": 5.4}, "dipole_e_Å": 0.25}], "positions_Å": {"the reaction's top": "Hf55 4.18 4.69 16.82; Hf62 -0.86 5.14 14.62; O78 0.60 5.10 16.10; Hf79 1.87 3.30 15.25; Hf84 1.91 6.91 15.32; O94 2.67 6.47 17.30; O96 2.31 3.74 17.43; H97 1.38 2.64 17.62; Hf148 1.07 5.20 18.23; Cl149 -0.22 7.22 18.41; Cl150 0.25 1.84 17.30; Cl151 2.46 5.43 20.18; Cl152 -0.40 3.95 19.60"}, "notes_on_the_results": {"doubts": ["The search met a form of the layer that lies 0.17 eV below the one that it was given, and its energies count from that."]}}, {"sort": "scission of its Hf–Cl bond", "equation": "HfCl₄ → HfCl₃* + Cl*", "outcome": "Its products didn't keep their bonds as DFT relaxed them."}, {"sort": "an attack across the Si–O bond that anchors the inhibitor", "equation": "O–[C₈H₁₁O₂Si]* + HfCl₄ → O–HfCl₃* + [C₈H₁₁O₂Si]Cl*", "outcome": "Its products didn't keep their bonds as DFT relaxed them."}], "rates": {"celsius": [150, 250, 350], "gas_pressure_Pa": 10, "log10_collisions_with_a_site_per_second": [4.2, 4.1, 4.1], "the_whole_molecule": {"vibrations": "estimated", "entropy_of_adsorption_J_per_mol_K_at_250_C_and_1_bar": -200, "desorption": {"log10_prefactor_per_second_at_250_C": 18.3, "arrhenius_activation_energy_eV_at_250_C": {"r²SCAN+rVV10": 2.53, "rev-vdW-DF2": 2.13, "optB88-vdW": 2.49, "HSE06-D3(BJ)": 2.62, "ωB97M-V": 2.82}, "log10_rate_constant_per_second": {"r²SCAN+rVV10": [-11.8, -6.0, -2.1], "rev-vdW-DF2": [-7.0, -2.2, 1.1], "optB88-vdW": [-11.4, -5.7, -1.8], "HSE06-D3(BJ)": [-12.9, -7.0, -2.9], "ωB97M-V": [-15.3, -8.9, -4.5], "spread": [8.3, 6.7, 5.6]}}, "log10_share_of_sites_taken_if_it_did_not_react": {"r²SCAN+rVV10": [0.0, 0.0, 0.0], "rev-vdW-DF2": [0.0, 0.0, 0.0], "optB88-vdW": [0.0, 0.0, 0.0], "HSE06-D3(BJ)": [0.0, 0.0, 0.0], "ωB97M-V": [0.0, 0.0, 0.0], "spread": [0.0, 0.0, 0.0]}}, "reactions": [{"equation": "O–H* + HfCl₄ → O–HfCl₃* + HCl", "vibrations": "calculated and from the clean face and estimated", "over_its_transition_state_from_the_bound_molecule": {"log10_prefactor_per_second_at_250_C": 13.1, "arrhenius_activation_energy_eV_at_250_C": {"r²SCAN+rVV10": 1.71, "rev-vdW-DF2": 1.62, "optB88-vdW": 1.73, "HSE06-D3(BJ)": 1.76, "ωB97M-V": 1.87}, "log10_rate_constant_per_second": {"r²SCAN+rVV10": [-7.2, -3.4, -0.7], "rev-vdW-DF2": [-6.1, -2.5, 0.0], "optB88-vdW": [-7.5, -3.5, -0.9], "HSE06-D3(BJ)": [-7.8, -3.8, -1.1], "ωB97M-V": [-9.2, -4.9, -2.0], "spread": [3.1, 2.4, 2.0]}}, "log10_reverse_rate_constant_per_second": {"r²SCAN+rVV10": [-0.4, 1.9, 3.4], "rev-vdW-DF2": [0.7, 2.8, 4.2], "optB88-vdW": [0.2, 2.4, 3.8], "HSE06-D3(BJ)": [-0.8, 1.6, 3.1], "ωB97M-V": [-0.5, 1.8, 3.3], "spread": [1.5, 1.2, 1.1]}, "desorption_of_its_by_product": {"log10_prefactor_per_second_at_250_C": 14.7, "arrhenius_activation_energy_eV_at_250_C": {"r²SCAN+rVV10": 0.4, "rev-vdW-DF2": 0.32, "optB88-vdW": 0.4, "HSE06-D3(BJ)": 0.36, "ωB97M-V": 0.32}, "log10_rate_constant_per_second": {"r²SCAN+rVV10": [9.9, 10.9, 11.5], "rev-vdW-DF2": [10.9, 11.6, 12.1], "optB88-vdW": [9.9, 10.9, 11.5], "HSE06-D3(BJ)": [10.3, 11.2, 11.7], "ωB97M-V": [10.8, 11.6, 12.1], "spread": [1.0, 0.7, 0.6]}}, "log10_chance_that_a_colliding_molecule_reacts_before_it_leaves": {"r²SCAN+rVV10": [0.0, 0.0, 0.0], "rev-vdW-DF2": [-0.1, -0.5, -1.1], "optB88-vdW": [0.0, 0.0, 0.0], "HSE06-D3(BJ)": [0.0, 0.0, 0.0], "ωB97M-V": [0.0, 0.0, 0.0], "spread": [0.1, 0.5, 1.1]}, "log10_rate_per_site_per_second": {"r²SCAN+rVV10": [-7.2, -3.4, -0.7], "rev-vdW-DF2": [-6.1, -2.5, 0.0], "optB88-vdW": [-7.5, -3.5, -0.9], "HSE06-D3(BJ)": [-7.8, -3.8, -1.1], "ωB97M-V": [-9.2, -4.9, -2.0], "spread": [3.1, 2.4, 2.0]}}]}}, "run_times": ["annealing of the layer with the learned potential PET-MAD and D3(BJ), 2 runs (147 to 168 atoms): 624 to 1,159 s each on 16 vCPUs (AMD EPYC).", "search for the precursor's poses on the layer with the learned potential PET-MAD and D3(BJ), 2 runs (152 to 173 atoms): 814 to 1,130 s each on 16 vCPUs (AMD EPYC).", "search for the precursor's reaction in the layer with the learned potential PET-MAD and D3(BJ), 6 runs (152 to 173 atoms): 3,264 to 5,383 s each on 16 vCPUs (AMD EPYC).", "r²SCAN+rVV10 relaxation of a molecule in the DFT code, with the learned potential PET-MAD choosing the steps, 2 runs (2 to 5 atoms): 15 to 19 s each on 8 vCPUs (AMD EPYC).", "r²SCAN+rVV10 single point of a molecule in the DFT code, with a search for lower electronic states, 2 runs (2 to 5 atoms): 16 to 35 s each on 8 vCPUs (AMD EPYC).", "r²SCAN+rVV10 relaxation, with the learned potential PET-MAD choosing the steps, 18 runs (147 to 173 atoms): 28 to 924 s each on 16 vCPUs (AMD EPYC, Intel Xeon).", "anneals by molecular dynamics, and relaxations with a learned potential, and not DFT, 8 runs (152 to 173 atoms): 66 to 202 s each on one shared H100.", "r²SCAN+rVV10 single point, with a search for lower electronic states, 15 runs (147 to 173 atoms): 179 to 924 s each on 16 vCPUs (AMD EPYC, Intel Xeon).", "r²SCAN+rVV10 search for a saddle in the DFT code, with the learned potential PET-MAD choosing the steps, 7 runs (152 to 173 atoms): 82 to 456 s each on 16 vCPUs (AMD EPYC, Intel Xeon).", "rev-vdW-DF2 single point, with a search for lower electronic states, 2 runs (147 to 168 atoms): 57 to 143 s each on 16 vCPUs (AMD EPYC, Intel Xeon).", "optB88-vdW single point, with a search for lower electronic states, 2 runs (147 to 168 atoms): 70 to 76 s each on 16 vCPUs (AMD EPYC, Intel Xeon).", "HSE06-D3(BJ) single point, with a search for lower electronic states, 2 runs (147 to 168 atoms): 487 to 1,218 s each on 16 vCPUs (AMD EPYC, Intel Xeon).", "ωB97M-V single point, with a search for lower electronic states, 2 runs (147 to 168 atoms): 1,619 to 2,450 s each on 16 vCPUs (AMD EPYC, Intel Xeon).", "rev-vdW-DF2 single point of a molecule in the DFT code, with a search for lower electronic states, 2 runs (2 to 5 atoms): 15 to 25 s each on 8 vCPUs (AMD EPYC).", "optB88-vdW single point of a molecule in the DFT code, with a search for lower electronic states, 2 runs (2 to 5 atoms): 11 to 25 s each on 8 vCPUs (AMD EPYC).", "HSE06-D3(BJ) single point of a molecule in the DFT code, with a search for lower electronic states, 2 runs (2 to 5 atoms): 14 to 31 s each on 8 vCPUs (AMD EPYC).", "ωB97M-V single point of a molecule in the DFT code, with a search for lower electronic states, 2 runs (2 to 5 atoms): 35 to 54 s each on 8 vCPUs (AMD EPYC).", "rev-vdW-DF2 single points on 6 structures in the DFT code, with a search for lower electronic states (173 atoms): 372 s on 16 vCPUs (AMD EPYC).", "optB88-vdW single points on 6 structures in the DFT code, with a search for lower electronic states (173 atoms): 732 s on 16 vCPUs (Intel Xeon).", "HSE06-D3(BJ) single points on 6 structures in the DFT code, with a search for lower electronic states (173 atoms): 3,119 s on 16 vCPUs (AMD EPYC).", "ωB97M-V single points on 6 structures in the DFT code, with a search for lower electronic states (173 atoms): 12,910 s on 16 vCPUs (AMD EPYC).", "r²SCAN+rVV10 force constants by finite differences in the DFT code, 4 runs (147 to 173 atoms): 516 to 1,290 s each on 16 vCPUs (AMD EPYC).", "r²SCAN+rVV10 force constants by finite differences in the DFT code (5 atoms): 127 s on 8 vCPUs (AMD EPYC).", "r²SCAN+rVV10 held relaxation, with the learned potential PET-MAD choosing the steps (152 atoms): 216 s on 16 vCPUs (Intel Xeon).", "rev-vdW-DF2 single points on 7 structures in the DFT code, with a search for lower electronic states (152 atoms): 499 s on 16 vCPUs (AMD EPYC).", "optB88-vdW single points on 7 structures in the DFT code, with a search for lower electronic states (152 atoms): 406 s on 16 vCPUs (AMD EPYC).", "HSE06-D3(BJ) single points on 7 structures in the DFT code, with a search for lower electronic states (152 atoms): 4,681 s on 16 vCPUs (Intel Xeon).", "ωB97M-V single points on 7 structures in the DFT code, with a search for lower electronic states (152 atoms): 20,501 s on 16 vCPUs (Intel Xeon)."]}